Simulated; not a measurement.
{"formula": "Si", "space_group": "C2/m", "property": "infrared spectrum", "method": {"name": "r²SCAN, from the harmonic vibrations at Γ and the Born charges", "program": "dft", "known_error": "In our tests of r²SCAN on 200 measured infrared and Raman lines of 41 crystals, half of the frequencies were within 1.6% and nine in ten within 7%, soft ones worst, but no intensity was compared with a measurement."}, "notes": ["By symmetry, the optical modes are 8Ag + 4Bg, seen in Raman spectra alone; and 3Au + 6Bu, seen in infrared spectra alone.", "Only a few kinds of bond are examined in naming a mode's motion, so it may also stretch others."], "caution": "The crystal's structure or ground state is in some doubt; see the notes after the results.", "structure": {"cell": {"a": 13.846, "b": 3.847, "c": 6.338, "beta": 96.8}, "sites": [["Si", "4i", 0.0556, 0, 0.3743], ["Si", "4i", 0.2128, 0, 0.5575], ["Si", "4i", 0.273, 0, 0.9146], ["Si", "4i", 0.441, 0, 0.8465]], "relaxed_in": "r²SCAN", "starting_structure": "a calculated one from the Alexandria database"}, "values": {"infrared_active_lines": 9, "strongest_line_cm-1": 384, "its_intensity_km_per_mol": 5.12, "total_intensity_km_per_mol": 11.4, "highest_polar_longitudinal_frequency_cm-1": 500, "lines": [{"frequency_cm-1": 102, "symmetry": "Au (∥ b)", "relative_intensity": 1, "raman_active": false}, {"frequency_cm-1": 118, "symmetry": "Bu (⊥ b)", "relative_intensity": 5, "raman_active": false}, {"frequency_cm-1": 139, "symmetry": "Au (∥ b)", "relative_intensity": 0, "raman_active": false}, {"frequency_cm-1": 148, "symmetry": "Bg", "relative_intensity": null, "raman_active": true}, {"frequency_cm-1": 190, "symmetry": "Bu (⊥ b)", "relative_intensity": 10, "raman_active": false}, {"frequency_cm-1": 202, "symmetry": "Ag", "relative_intensity": null, "raman_active": true}, {"frequency_cm-1": 304, "symmetry": "Ag", "relative_intensity": null, "raman_active": true}, {"frequency_cm-1": 345, "symmetry": "Bu (⊥ b)", "relative_intensity": 48, "raman_active": false}, {"frequency_cm-1": 348, "symmetry": "Ag", "relative_intensity": null, "raman_active": true}, {"frequency_cm-1": 384, "symmetry": "Bu (⊥ b)", "relative_intensity": 100, "raman_active": false}, {"frequency_cm-1": 410, "symmetry": "Bu (⊥ b)", "relative_intensity": 50, "raman_active": false}, {"frequency_cm-1": 420, "symmetry": "Ag", "relative_intensity": null, "raman_active": true}, {"frequency_cm-1": 442, "symmetry": "Au (∥ b)", "relative_intensity": 0, "raman_active": false, "motion": "stretches Si–Si"}, {"frequency_cm-1": 468, "symmetry": "Bg", "relative_intensity": null, "raman_active": true, "motion": "stretches Si–Si"}, {"frequency_cm-1": 468, "symmetry": "Ag", "relative_intensity": null, "raman_active": true, "motion": "stretches Si–Si"}, {"frequency_cm-1": 488, "symmetry": "Ag", "relative_intensity": null, "raman_active": true, "motion": "stretches Si–Si"}, {"frequency_cm-1": 490, "symmetry": "Bg", "relative_intensity": null, "raman_active": true, "motion": "stretches Si–Si"}, {"frequency_cm-1": 500, "symmetry": "Bu (⊥ b)", "relative_intensity": 7, "raman_active": false, "motion": "stretches Si–Si"}, {"frequency_cm-1": 509, "symmetry": "Ag", "relative_intensity": null, "raman_active": true, "motion": "stretches Si–Si"}, {"frequency_cm-1": 523, "symmetry": "Bg", "relative_intensity": null, "raman_active": true, "motion": "stretches Si–Si"}, {"frequency_cm-1": 542, "symmetry": "Ag", "relative_intensity": null, "raman_active": true, "motion": "stretches Si–Si"}]}, "measured": ["Measured on Si (Fd-3m): zone-centre LO phonon 520 cm⁻¹ (Raman scattering).", "Measured on Si (diamond, Fd-3m): zone-centre LO phonon 508 cm⁻¹ (290 K).", "Measured on Si (Fd-3m): zone-centre LO phonon 520 cm⁻¹ (single crystal, wafer substrate, Raman)."], "ground_state": {"method": "r²SCAN", "program": "dft", "energy_above_hull_meV_per_atom": 82, "magnetic_order": "none"}, "notes_on_the_results": {"notes": ["The lines are at their harmonic, transverse frequencies. Stability away from Γ wasn't calculated. Intensities are areas, averaged over directions and for a mole of the formula as it's written. A relative one has the largest as 100, and is null where symmetry forbids the line. Brackets give the direction of the field that is absorbed.", "The remaining notes are on the crystal's structure and ground state.", "Another structure of this formula, a measured one (COD 4104917) in space group Fd-3m, lies 82 meV per atom below the crystal.", "In r²SCAN, a gap as narrow as this crystal's is often half the real one, or less."]}, "run_times": {"this_property": ["r²SCAN DFPT Γ-point phonons, permittivity and Born charges with their ground state (8 atoms, 240 k-points, further k-points of its own for the field's response): 51 s on 16 vCPUs (AMD EPYC)."]}}